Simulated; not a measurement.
{"formula": "Cu4Zr7S16", "space_group": "R3m", "property": "refractive index and optical absorption", "method": {"name": "r²SCAN by independent particles, moved to HSE06's gap, without excitons, local fields, phonons or spin–orbit coupling", "program": "dft", "known_error": "In our tests on 54 crystals with direct gaps over 1.2 eV, it missed the refractive index measured below the gap by 3% on average, while Abbe numbers were about a quarter too high, and absorption near the edge was often only half the measured."}, "notes": ["The onsets share the error of HSE06's gap. In our tests on nine compounds of Cu with an early transition metal, HSE06 was usually too wide, by 0.3 eV on average, and in two such oxides of Ag it was within 0.25.", "The remaining notes are on the crystal's structure and ground state.", "r²SCAN puts Cu's and Ag's filled d levels too high, so such a compound's gap is typically 0.6 to 1.1 eV too narrow, and can close."], "caution": "Some of these results are doubtful; see the notes after them.", "values": {"refractive_index_at_long_wavelengths": 3.09, "electronic_permittivity": 9.54, "refractive_index_at_589_nm": 3.6, "refractive_index_at_589_nm_by_polarisation": {"across c": 3.63, "along c": 3.54}, "birefringence_at_long_wavelengths": 0.027, "birefringence_at_589_nm": 0.09, "abbe_number": null, "onset_of_direct_absorption_at_1_per_μm_eV": 1.18, "onset_above_band_gap_eV": 0.09, "onset_of_direct_absorption_at_10_per_μm_eV": 1.97, "direct_absorption_at_589_nm_per_μm": 11, "efficiency_of_an_ideal_solar_cell_0.5_μm_thick_by_direct_absorption_percent": 29.7}, "structure": {"cell": {"a": 7.424, "c": 35.788}, "sites": [["Cu", "3a", 0, 0, 0], ["Cu", "3a", 0, 0, 0.119], ["Cu", "3a", 0, 0, 0.2866], ["Cu", "3a", 0, 0, 0.6202], ["Zr", "3a", 0, 0, 0.8099], ["Zr", "9b", 0.1616, 0.8384, 0.3891], ["Zr", "9b", 0.1676, 0.8324, 0.8931], ["S", "3a", 0, 0, 0.1845], ["S", "3a", 0, 0, 0.4304], ["S", "3a", 0, 0, 0.6838], ["S", "3a", 0, 0, 0.9341], ["S", "9b", 0.1612, 0.8388, 0.7658], ["S", "9b", 0.1678, 0.8322, 0.2642], ["S", "9b", 0.1694, 0.8306, 0.0176], ["S", "9b", 0.1743, 0.8257, 0.5178]], "relaxed_in": "r²SCAN", "starting_structure": "a guess, made by putting other elements into another crystal's structure, and relaxing or resizing it with learned potentials"}, "ground_state": {"method": "r²SCAN", "program": "dft", "energy_above_hull_meV_per_atom": 0, "magnetic_order": "none"}, "notes_on_the_results": {"notes": ["Every transition is moved up by 0.63 eV, which makes the least direct gap 1.09 eV, as in HSE06. That is also its band gap.", "The transition across r²SCAN's least direct gap, at Γ, is weak: its Kane energy 2|p|²/m is 0.20 eV, as a mean over polarisations (0.31 across c and 0.00 along c). That is summed over the 2 transitions within about 0.03 eV of the lowest. The first transition at that point whose mean Kane energy is 1 eV or more lies 1.34 eV higher.", "Some polarisation reaches 1 per μm at 1.16 eV, and at 1.32 eV all of them do, a spread of 0.16 eV. By axis, it is first reached at 1.32 eV across c and 1.16 eV along c.", "Up to 8 eV, the mean ε₂, smoothed by 0.1 eV, has peaks of 12 at 2.9 eV and 8.0 at 6.6 eV.", "Light of 589 nm lies above the direct gap, so the index there is the real part of a complex one, which we haven't tested and which can change fast with the wavelength. The mean index rises by 0.3219 from 656 to 486 nm, for an Abbe number of 8.1, which doesn't count, since the crystal absorbs at or near those wavelengths.", "Sunlight (AM1.5G) offers 44.4 mA/cm² above the band gap of 1.09 eV, of which a film 500 nm thick on a mirror, with no reflection at its front, absorbs 40.6. With only the radiative loss of a perfect absorber with that gap, a film's efficiency would be 29.7%. That is as uncertain as the absorption near the edge.", "The shift exceeds the gap that it corrects, so the strength of the absorption near the edge is uncertain."]}, "run_times": {"this_property": ["HSE06 single point (27 atoms, 32 k-points): 31 s on 32 vCPUs (AMD EPYC).", "r²SCAN single point with independent-particle optics, 2 runs (27 atoms, 64 k-points): 84 s (1 k-point for the optics, 68 empty bands) and 49 min (143 empty bands, k·p interpolation between the k-points) on 4 vCPUs (AMD EPYC).", "Together these used 3.7 vCPU-hours."]}}